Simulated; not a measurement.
{"formula": "CsCe2Br7", "space_group": "Pnma", "property": "Bader charges", "method": {"name": "r²SCAN+U (U = 1 eV on Ce), with Bader's analysis of the density", "program": "our DFT code", "known_error": "In our tests on over 100 crystals, our DFT code's and VASP's mean charges of an element differed by 0.01 e in the median, and by about 0.3 e at most, in perchlorates, where our DFT code's match a calculation with all the electrons."}, "notes": ["A Bader charge is not an oxidation state: in a salt it's usually smaller, and in an alloy it also counts how the atoms share the space.", "Our own script averages the atoms' charges, and gives any maximum of the density on a bond between two like atoms of a non-metal or metalloid to those atoms.", "The remaining notes are on the crystal's structure and ground state.", "In our tests on UO₂, CeO₂ and CeF₃, the gap in r²SCAN+U was about 1 to 3 eV too narrow (against the measured gaps in Chen and Kaltsoyannis, J. Phys. Chem. C 126, 11426, 2022; Lukens et al., Chemical Science, 2023; and Itoh et al., Journal of Luminescence, 2009).", "r²SCAN+U can choose the wrong magnetic order, or give one to a crystal that really has none."], "caution": "The crystal's structure or ground state is in some doubt; see the notes after the results.", "values": {"mean_charges_e": {"Cs": 0.88, "Ce": 2.0, "Br": -0.7}, "mean_basin_volumes_Å3": {"Cs": 40.9, "Ce": 21.0, "Br": 40.1}}, "structure": {"cell": {"a": 14.091, "b": 7.636, "c": 13.926}, "sites": [["Cs", "4c", 0.0494, 0.25, 0.192], ["Ce", "4c", 0.2372, 0.25, 0.5381], ["Ce", "4c", 0.251, 0.25, 0.8397], ["Br", "4c", 0.3988, 0.25, 0.6849], ["Br", "8d", 0.1152, 0.0099, 0.4195], ["Br", "8d", 0.1275, 0.01, 0.9579], ["Br", "8d", 0.1742, 0.0035, 0.691]], "relaxed_in": "r²SCAN+U (U = 1 eV on Ce)", "starting_structure": "a measured one from the Crystallography Open Database"}, "ground_state": {"method": "r²SCAN+U", "program": "our DFT code", "energy_above_hull_meV_per_atom": 0, "magnetic_order": "ferromagnetic", "kind_of_order_is_decided_in_this_method": false}, "notes_on_the_results": {"notes": ["The basins leave out 3% of the cell, where the density is under 0.001 electrons per bohr³.", "The remaining notes are on the crystal's structure and ground state.", "The magnetic order is undecided, since the lowest states are too close to rank with confidence."]}, "run_times": {"this_property": ["Our DFT code, r²SCAN+U single point with Bader charges (40 atoms, 24 k-points, spin-polarised): 6.9 min on 16 vCPUs (Intel Xeon)."]}}